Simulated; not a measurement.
{"formula": "FeZr4Se8", "space_group": "C2/m", "property": "relaxed structure and formation energy", "method": {"name": "r²SCAN", "program": "dft", "known_error": "On magnetic metals in our tests, it missed measured formation enthalpies by 0.08 eV per atom and volumes by 2% on average. Its competing phases and elements may have used any of our builds. Put on one zero, their energies agreed within 0.13 meV per atom in nine of ten, but about one magnetic run in fifty ended in another state."}, "notes": ["A learned potential took the relaxation's first steps, and DFT finished it. No distortion of lower symmetry was looked for, except any that an order of spins or orbitals brings, so the crystal may be unstable against one.", "The hull is built from a list of measured and predicted phases of these elements, in the same method. Most of those were relaxed by a learned potential and then loosely by DFT, which in a few left the potential's cell as it was.", "In our tests the cohesive energies of 22 transition metals missed by 0.4 eV per atom on average, and a compound carries its elements' errors in proportion.", "The states at the Fermi level are averaged over about 0.1 eV.", "A label such as Zr1 counts that element's sites, in the structure's order.", "Through its 6 Se, Fe shares faces with 2 Zr, and corners with 12 Zr. Through its 6 Se, Zr1 shares edges with 6 Zr, and corners with 4 Fe. Through its 6 Se, Zr2 shares a face with 1 Fe, edges with 6 Zr, and corners with 2 Fe.", "Our list of phases has no other structure of this formula, so none was compared.", "The relaxed crystal is itself among the listed phases, one from the Materials Project.", "Without a U, r²SCAN can turn an insulating sulfide or selenide with moments into a metal, as r²SCAN did GaV₄S₈ in our tests, though most such metals had no gap in HSE06 either.", "r²SCAN can give a metal moments that are too large, or that the real one lacks, and can choose the wrong order.", "r²SCAN puts the magnetic metals Cr, Fe and Co too low in energy beside many of their compounds, so this crystal's energy above the hull may be too high."], "structure": {"cell": {"a": 12.37, "b": 7.557, "c": 9.014, "beta": 133.55}, "sites": [["Fe", "2a", 0, 0, 0], ["Zr", "4h", 0, 0.2429, 0.5], ["Zr", "4i", 0.2467, 0, 0.9947], ["Se", "4i", 0.2133, 0, 0.6673], ["Se", "4i", 0.2886, 0, 0.3322], ["Se", "8j", 0.0347, 0.2502, 0.8316]], "relaxed_in": "r²SCAN", "before_relaxation": {"source": "a calculated one from the Materials Project", "space_group": "C2/m", "cell": {"a": 12.543, "b": 7.525, "c": 9.039, "beta": 133.86}, "sites": [["Fe", "2a", 0, 0, 0], ["Zr", "4h", 0, 0.2431, 0.5], ["Zr", "4i", 0.2462, 0, 0.995], ["Se", "4i", 0.2127, 0, 0.6667], ["Se", "4i", 0.2871, 0, 0.3325], ["Se", "8j", 0.0349, 0.249, 0.8341]]}}, "values": {"formation_energy_eV_per_atom": -1.407, "energy_above_hull_meV_per_atom": 49, "cohesive_energy_eV_per_atom": 5.07, "band_gap_eV": 0.0, "states_at_fermi_level_per_eV_per_atom": 0.32, "unenhanced_sommerfeld_coefficient_mJ_per_K2_per_mol_of_atoms": 0.74, "density_g_per_cm3": 5.72, "volume_Å3_per_atom": 23.49, "magnetic_order": "antiferromagnetic", "kind_of_order_is_decided_in_this_method": true, "net_moment_μB_per_formula_unit": 0.0, "dimensions_of_bonding": 3, "is_polar": false, "nearest_neighbours_Å": {"Fe–Se": 2.64, "Zr–Se": 2.67}, "neighbours": {"Fe": "6 Se at 2.64 Å and 2 Zr at 3.09 Å [FeSe₆ octahedron]", "Zr1": "6 Se (2 at 2.67, 2 at 2.71 and 2 at 2.73 Å) [ZrSe₆ octahedron]", "Zr2": "6 Se at 2.68 to 2.74 Å and 1 Fe at 3.09 Å [ZrSe₆ octahedron]", "Se1": "3 Zr (2 at 2.67 and 1 at 2.68 Å)", "Se2": "1 Fe at 2.64 Å and 3 Zr (1 at 2.71 and 2 at 2.73 Å)", "Se3": "1 Fe at 2.64 Å and 3 Zr (1 at 2.70, 1 at 2.71 and 1 at 2.74 Å)"}, "shortest_distances_of_other_pairs_Å": {"Zr–Zr": 3.67}, "lowest_mixture_of_other_formulas": [{"formula": "ZrSe2", "space_group": "P-3m1", "share_of_atoms": 0.923, "formation_energy_eV_per_atom": -1.577, "structure_is_from": "the Materials Project"}, {"formula": "Fe", "share_of_atoms": 0.077}], "energy_above_that_mixture_meV_per_atom": 49}, "notes_on_the_results": {"notes": ["The formation energy is relative to ferromagnetic bcc Fe, ω-Zr (lower in r²SCAN than its usual form) and trigonal Se."]}, "run_times": {"relaxation_and_ground_state": ["The learned potential PET-OMat, first guess at the structure, which DFT may not use (13 atoms): 10 s on 4 vCPUs (AMD EPYC).", "r²SCAN single point, 2 runs (13 atoms): 20 s (108 k-points, light settings) and 25 s (32 k-points, spin-polarised) on 4 vCPUs (AMD EPYC).", "r²SCAN single point, 11 runs (spin-polarised): from 14 s (13 atoms, 128 k-points, light settings) to 91 s (26 atoms, 180 k-points) on 16 vCPUs (AMD EPYC), summing to 6.8 min.", "r²SCAN relaxation (13 atoms, 135 k-points, spin-polarised, 6 steps): 38 s on 16 vCPUs (AMD EPYC).", "r²SCAN single point with band energies (26 atoms, 180 k-points, bands at 125 k-points, spin-polarised): 2.6 min on 16 vCPUs (AMD EPYC).", "Together these used 2.7 vCPU-hours."]}}